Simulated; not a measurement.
{"series": "Exchange of iPrCp in La(iPrCp)3 with a co-reactant, in the gas", "what_changes": "the co-reactant", "about": "These values are gathered from the members' own records, and the series may have further members that aren't given here. A pair of members is compared in the methods that have both. The methods disagree on it if two put it in opposite orders, each by more than any stated margin, and it's otherwise too close to tell if one is within that margin. Signs are counted likewise. A percentage is null where the mean size is within the margin. Agreement between methods doesn't show that they're right.", "quantities": [{"quantity": "the reaction's enthalpy at 298 K, in kJ/mol", "methods_and_checks": ["Single points, in Gaussian bases, on PBE0-D3(BJ) structures, with shared vibrational and spin–orbit terms. CCSD(T) is in a triple-zeta basis, with MP2's correction to quadruple zeta. A member may never have been made. The check that follows covers only the members that are marked as within it. On 30 measured exchange enthalpies (nearly all the mean, per ligand, of replacing all of a centre's halides, methyls or hydrides with HF or water), ωB97M-V is off by a mean of 5 kJ/mol (11%), and passes the marks that were set beforehand."], "members": [{"member": "HF, which leaves F on the centre and gives H–iPrCp", "ωB97M-V": -8.5, "PBE0-D3(BJ)": -11.2, "r²SCAN-D4": -23.3, "ωB97M(2)": -3.8}, {"member": "NH3, which leaves NH2 on the centre and gives H–iPrCp", "ωB97M-V": 134.7, "PBE0-D3(BJ)": 128.5, "r²SCAN-D4": 123.7, "ωB97M(2)": 136.9}, {"member": "H2O, which leaves OH on the centre and gives H–iPrCp", "ωB97M-V": 53.5, "PBE0-D3(BJ)": 51.8, "r²SCAN-D4": 42.3, "ωB97M(2)": 56.9}], "agreement": {"margin": 4.0, "all methods": {"on_each_member's_sign": {"agree": 2, "disagree": 0, "too_close_to_tell": 1}, "on_each_pair's_order": {"agree": 3, "disagree": 0}}, "PBE0-D3(BJ) against ωB97M-V": {"on_each_member's_sign": {"agree": 3, "disagree": 0}, "on_each_pair's_order": {"agree": 3, "disagree": 0}, "mean_difference": -3.53, "mean_absolute_difference_as_percent_of_the_mean_size": 5.4, "mean_absolute_difference_in_changes_between_members_as_percent_of_their_mean_size": 3.1}, "r²SCAN-D4 against ωB97M-V": {"on_each_member's_sign": {"agree": 3, "disagree": 0}, "on_each_pair's_order": {"agree": 3, "disagree": 0}, "mean_difference": -12.3, "mean_absolute_difference_as_percent_of_the_mean_size": 18.8, "mean_absolute_difference_in_changes_between_members_as_percent_of_their_mean_size": 2.7}, "ωB97M(2) against ωB97M-V": {"on_each_member's_sign": {"agree": 2, "disagree": 0, "too_close_to_tell": 1}, "on_each_pair's_order": {"agree": 3, "disagree": 0}, "mean_difference": 3.43, "mean_absolute_difference_as_percent_of_the_mean_size": 5.2, "mean_absolute_difference_in_changes_between_members_as_percent_of_their_mean_size": 1.7}}}, {"quantity": "the saddle point's enthalpy over the separate reactants at 298 K, in kJ/mol", "methods_and_checks": ["Single points, in Gaussian bases, on PBE0-D3(BJ) structures, with shared vibrational and spin–orbit terms. CCSD(T) is in a triple-zeta basis, with MP2's correction to quadruple zeta. A member may never have been made. The check that follows covers only the members that are marked as within it. A check on 9 measured activation energies (of β-hydride elimination from alkyls of B, Al and Ga, and of the decay of SiH4, Si2H6 and GeH4) missed its marks, as only 5 gave a saddle in PBE0. With ωB97M-V added for such saddles, 9 of the same cases give one, and ωB97M-V is off by a mean of 10 kJ/mol (6.3%), and most on Si2H6, whose saddle lies under its products. Its changes between like molecules are 83% off, and too few are clear for a verdict. Any complex of the two reactants isn't calculated here. Where a Lewis acid meets a base such as NH3 or H2O, the barrier from their complex can be higher by 100 kJ/mol or more."], "members": [{"member": "HF, which leaves F on the centre and gives H–iPrCp", "note": "The saddle lies below the separate reactants, which first bind to each other. In enthalpy the saddle lies below the separate products, so parting those takes more than this barrier.", "ωB97M-V": -17.5, "PBE0-D3(BJ)": -23.2, "r²SCAN-D4": -40.1, "ωB97M(2)": -14.4}, {"member": "NH3, which leaves NH2 on the centre and gives H–iPrCp", "note": "In enthalpy the saddle lies below the separate products, so parting those takes more than this barrier.", "ωB97M-V": 96.3, "PBE0-D3(BJ)": 84.5, "r²SCAN-D4": 73.1, "ωB97M(2)": 96.8}, {"member": "H2O, which leaves OH on the centre and gives H–iPrCp", "note": "In enthalpy the saddle lies below the separate products, so parting those takes more than this barrier.", "ωB97M-V": 35.1, "PBE0-D3(BJ)": 27.0, "r²SCAN-D4": 11.7, "ωB97M(2)": 36.0}], "agreement": {"margin": 4.0, "all methods": {"on_each_member's_sign": {"agree": 3, "disagree": 0}, "on_each_pair's_order": {"agree": 3, "disagree": 0}}, "PBE0-D3(BJ) against ωB97M-V": {"on_each_member's_sign": {"agree": 3, "disagree": 0}, "on_each_pair's_order": {"agree": 3, "disagree": 0}, "mean_difference": -8.53, "mean_absolute_difference_as_percent_of_the_mean_size": 17.2, "mean_absolute_difference_in_changes_between_members_as_percent_of_their_mean_size": 5.4}, "r²SCAN-D4 against ωB97M-V": {"on_each_member's_sign": {"agree": 3, "disagree": 0}, "on_each_pair's_order": {"agree": 3, "disagree": 0}, "mean_difference": -23.1, "mean_absolute_difference_as_percent_of_the_mean_size": 46.5, "mean_absolute_difference_in_changes_between_members_as_percent_of_their_mean_size": 0.7}, "ωB97M(2) against ωB97M-V": {"on_each_member's_sign": {"agree": 3, "disagree": 0}, "on_each_pair's_order": {"agree": 3, "disagree": 0}, "mean_difference": 1.5, "mean_absolute_difference_as_percent_of_the_mean_size": 3.0, "mean_absolute_difference_in_changes_between_members_as_percent_of_their_mean_size": 2.3}}}]}